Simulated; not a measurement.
{"formula": "LaAuBi2", "space_group": "P4/nmm", "property": "plasma frequency and Fermi velocity", "method": {"name": "r²SCAN+rVV10", "program": "The DFT code and BoltzTraP2 26.3.1", "known_error": "In our tests on 28 metals, its plasma frequencies missed the measured ones by 13% in the median and were mostly too high, most of all in the magnets Fe and FeSn, at 1.7 and 2.6 times the measured."}, "notes": ["BoltzTraP2 interpolated the bands from 600 irreducible k-points. The sums over the Fermi surface are at 300 K, without spin–orbit coupling. The plasma frequency is Drude's, unscreened. All electrons are taken to have one mean free path λ, which isn't calculated. Correlations that make electrons heavier are left out."], "caution": "The crystal's structure or ground state is in some doubt; see the notes after the results.", "structure": {"origin_choice": 2, "cell": {"a": 4.671, "c": 10.134}, "sites": [["La", "2c", 0.25, 0.25, 0.2373], ["Au", "2a", 0.75, 0.25, 0], ["Bi", "2b", 0.75, 0.25, 0.5], ["Bi", "2c", 0.25, 0.25, 0.82]], "relaxed_in": "r²SCAN+rVV10", "starting_structure": "a calculated one from the Materials Project"}, "values": {"plasma_frequency_eV": 4.44, "rms_fermi_velocity_1e5_m_per_s": 7.64, "resistivity_times_mean_free_path_1e-16_ohm_m2": 22.5, "lowest_plasma_frequency_eV": 2.72, "highest_plasma_frequency_eV": 5.09, "resistivity_times_mean_free_path_along_best_axis_1e-16_ohm_m2": 18.6, "resistivity_times_mean_free_path_along_worst_axis_1e-16_ohm_m2": 38.5}, "ground_state": {"method": "r²SCAN+rVV10", "program": "dft", "energy_above_hull_meV_per_atom": 54, "magnetic_order": "none"}, "notes_on_the_results": {"notes": ["The plasma frequency is 5.09 eV in the ab plane and 2.72 along c, with a root mean square of 4.44.", "The resistivity times λ is 18.6 × 10⁻¹⁶ Ω m² in the ab plane and 38.5 along c, with a harmonic mean of 22.5.", "The remaining notes are on the crystal's structure and ground state.", "Learned potentials relaxed some other structures of this formula and put them higher, and DFT didn't calculate them, so one may still be lower."]}, "run_times": {"this_property": ["r²SCAN+rVV10 single point with band energies (8 atoms, 196 k-points, bands at 50 k-points): 17 s on 4 vCPUs (AMD EPYC).", "r²SCAN+rVV10 single point with band energies, 6 runs (8 atoms, 196 k-points): from 7 s (bands at 105 k-points) to 26 s (bands at 600 k-points) on 16 vCPUs, summing to 1.9 min.", "BoltzTraP2, band interpolation and Boltzmann transport, 4 runs (8 atoms, 5 bands): from 6 s (50 irreducible k-points) to 12 s (243 irreducible k-points) on 4 vCPUs, summing to 33 s.", "Together these used 34 vCPU-minutes."]}}